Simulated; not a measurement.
{"formula": "Rb2Zr(IO3)6", "space_group": "R-3", "property": "elastic stiffness", "method": {"name": "r²SCAN, from the stresses under strains of about 1% with the atoms relaxed, at 0 K", "program": "dft", "known_error": "In our tests of r²SCAN on semiconductors and insulators without moments, the bulk modulus was typically 6% from the measured one (167 crystals), and the shear modulus 4%, mostly too high (57)."}, "notes": ["The constants are the independent ones, in Voigt's notation, with x along a and y in the plane of a and b.", "The first three moduli are a polycrystal's, as Hill's means of Reuss's and Voigt's bounds, and they give the sound speeds and the Debye temperature. The hydrostatic bulk modulus is a single crystal's, in the limit of zero pressure. The minimum conductivity is Cahill's estimate of what vibrations alone would carry in the same solid fully disordered, at high temperature, and isn't the crystal's.", "An elastically stable crystal can still have unstable vibrations.", "The values leave out spin–orbit coupling.", "The remaining notes are on the crystal's structure and ground state.", "The gap in r²SCAN is typically 20 to 30% too narrow, by our tests."], "structure": {"cell": {"a": 11.63, "c": 11.599}, "sites": [["Rb", "6c", 0, 0, 0.3335], ["Zr", "3a", 0, 0, 0], ["I", "18f", 0.0137, 0.3954, 0.7807], ["O", "18f", 0.0434, 0.5781, 0.3564], ["O", "18f", 0.0463, 0.1586, 0.1104], ["O", "18f", 0.0681, 0.5478, 0.122]], "relaxed_in": "r²SCAN", "starting_structure": "a measured one from the Crystallography Open Database"}, "values": {"bulk_modulus_GPa": 26.3, "shear_modulus_GPa": 21.2, "young_modulus_GPa": 50.0, "poisson_ratio": 0.18, "elastically_stable": true, "elastic_constants_GPa": {"C11": 62.7, "C12": 15.5, "C13": 8.0, "C33": 50.7, "C44": 20.0, "C14": -2.7, "C15": 7.0}, "density_g_per_cm3": 4.81, "hydrostatic_bulk_modulus_GPa": 26.0, "bulk_modulus_bounds_GPa": [26.0, 26.6], "shear_modulus_bounds_GPa": [20.0, 22.4], "universal_anisotropy_index": 0.63, "bulk_over_shear_modulus": 1.24, "young_moduli_along_x_y_z_GPa": [53.7, 53.7, 49.1], "linear_compressibilities_along_x_y_z_per_TPa": [11.1, 11.1, 16.2], "longitudinal_sound_speed_km_per_s": 3.37, "transverse_sound_speed_km_per_s": 2.1, "mean_sound_speed_km_per_s": 2.31, "debye_temperature_K": 269, "minimum_lattice_thermal_conductivity_W_per_m_K": 0.64}, "ground_state": {"method": "r²SCAN", "program": "dft", "energy_above_hull_meV_per_atom": 0, "magnetic_order": "none"}, "run_times": {"this_property": ["r²SCAN relaxation in a fixed cell for the elastic constants, 5 runs (27 atoms, 54 k-points): from 16 s (4 steps) to 49 s (7 steps) on 16 vCPUs (AMD EPYC), summing to 3.2 min."]}}